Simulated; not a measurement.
{"formula": "CuAlSi", "space_group": "F-43m", "property": "orbital make-up of the electronic states", "method": {"name": "r²SCAN, with Löwdin's projections of the states", "program": "our DFT code", "known_error": "In our tests on 61 crystals, our DFT code and VASP agreed within 0.05 eV on a centre and 1 point on a share nine times in ten, but another choice of orbitals often changes a share by 10 to 60% of itself, and typically moves a centre by 0.1 eV, or by 0.3 for an early metal's d and 0.7 for a metal's p."}, "notes": ["Our DFT code projects the states on free atoms' orbitals, made orthogonal by Löwdin's method, and our own script averages over energy, so counts and shares are approximate.", "A shell's centre is the mean energy of the middle 80% of its filled states, over all its element's atoms, and its marks are the means around their 10% and 90% points. Its count includes its share of the bonds, so a formally empty shell has one too.", "Energies are from the Fermi level, and states are counted down to −12 eV, or −17 for Al 3p and Si 3p. A shell may have gaps between its marks, so its centre is a mean and needn't be a level. Weight in a distant band can pull a mark far out, and the centre too.", "Densities of states are of both spins, and are converged to about 5%, except beside narrow peaks and in dips. Those at the Fermi level are averaged over about 0.1 eV, so beside a steep edge they take in its tail."], "caution": "Some of these results are doubtful; see the notes after them.", "structure": {"cell": {"a": 5.619}, "sites": [["Cu", "4a", 0, 0, 0], ["Al", "4c", 0.25, 0.25, 0.25], ["Si", "4d", 0.75, 0.75, 0.75]], "relaxed_in": "r²SCAN", "starting_structure": "a calculated one from the Alexandria database"}, "values": {"filled_shells": {"Cu 3d": {"electrons_per_atom": 9.6, "centre_eV": -5.04, "lower_mark_eV": -6.0, "upper_mark_eV": -3.9}, "Al 3p": {"electrons_per_atom": 2.1, "centre_eV": -5.24, "lower_mark_eV": -10.4, "upper_mark_eV": -1.6}, "Si 3p": {"electrons_per_atom": 3.1, "centre_eV": -4.21, "lower_mark_eV": -7.8, "upper_mark_eV": -1.2}}, "states_at_the_fermi_level_per_eV_per_atom": 0.21, "mean_states_per_eV_per_atom_in_ranges_from_the_fermi_level": {"−1.5 to 0 eV": 0.22, "−0.3 to 0 eV": 0.2, "0 to 0.3 eV": 0.22, "0 to 1.5 eV": 0.27}, "shares_at_the_fermi_level_percent": {"Si 3p": 29, "Al 3p": 14, "Cu 3d": 14, "the rest": 43}, "states_at_the_fermi_level_per_eV_per_atom_of_its_element": {"Cu 3d": 0.086, "Al 3p": 0.09, "Si 3p": 0.18}}, "ground_state": {"method": "r²SCAN", "program": "our DFT code", "energy_above_hull_meV_per_atom": 64, "magnetic_order": "none"}, "notes_on_the_results": {"notes": ["Within 1.5 eV of the Fermi level the density of states, per eV and atom and averaged over about 0.1 eV, is highest (0.41) at the upper end of that range. Within 1.5 eV of the Fermi level it is lowest (0.19) at −0.50 eV.", "The rest of the states lies in shells that aren't named, such as most elements' outer s, or in no orbital, as between the atoms. At the Fermi level it is so large that the named shells are a poor description. Most metals' empty p shells aren't projected on, so their neighbours' counts and shares take in part of that weight."]}, "run_times": {"this_property": ["Our DFT code, r²SCAN single point with density of states (3 atoms, 11×11×11 k-mesh, 20×20×20 k-mesh for the density of states): 11 s on 4 vCPUs (AMD EPYC)."]}}